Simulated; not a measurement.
{"subject": "Segregation of Mg in place of Co to the coincidence interface of Si-terminated CoSi2(111) with Ru(0001)", "series": ["Guests in place of Co at the coincidence interface of Si-terminated CoSi2(111) with Ru(0001), in which the guest changes", "Mg in place of Co at the interfaces of CoSi2 (fluorite), in which the other material or the faces that meet changes"], "method": "Plane-wave PAW r²SCAN, at a cutoff of 510 eV, with no spin–orbit coupling, zero-point energy or entropy. The periodic cell has 157 sites and one guest for every 0.86 nm² of the interface, 9.9 Å from its images. Its size is fixed, and its second interface, whose atoms are held, is 15.3 Å away across the CoSi2. The learned potential PET-MAD proposed forms at the interface from 30 starts. r²SCAN relaxed 3 of those forms, mostly the likeliest to be lowest. The perfect crystal, in a cell of 96 sites, was searched likewise. Throughout, the perfect crystal included, the guest replaces one Co atom. It may prefer another sort of site, which isn't compared here. A guest beside a vacancy wasn't tried, and a large one may lie lower there. Nor was it tried on the sites of the Ru or inside that, where it may lie lower. Relaxations ran to 0.015 eV/Å, looser than the program's default, on 4 k-points with a Gaussian smearing of 0.25 eV. Each energy is a single point on 27 k-points, at a smearing of 0.15 eV, with a search for lower electronic states, extrapolated to no smearing. In those the program solves a few k-points and interpolates to the rest, which isn't its default, and the search's trials take a coarser mesh. The other cells' meshes are about as dense. The other methods are such single points on r²SCAN's lowest structures, scaled to their own volume of CoSi2: PBEsol (390 eV, lengths × 0.9993) and RPBE (390 eV, lengths × 1.0144). Neighbours are an element's atoms up to 1.25 times as far as its nearest. A segregation energy is a form's energy less that of the guest's lowest form in the perfect crystal, so a negative one means that the interface binds it. Whether the guest would dissolve or precipitate isn't tested.", "known_errors": "In our tests on 6 cases at interfaces, twice the area moved the lowest segregation energy by 0.04 eV on average (8% of the mean size, and at most 0.11 eV), and the change in the work of separation by 0.07 eV on average (8% of the mean size, and at most 0.18 eV). Harder searches on other potentials found a form over 0.05 eV lower, in the bulk or at the interface, in none of 20 random cases, and on the faces in 4 of 20. None of those tests had a compound wire or SiO2. ", "lab_check": "Too few measurements could be compared to pass or fail our segregation energies at interfaces. Against the only one, a loosely measured enthalpy at Al's interface with Al₂O₃, r²SCAN bound the guest too weakly, by 57% of the measured size.", "clean_interface": {"method": "r²SCAN", "surface_cells_of_wire_and_partner": [7, 13], "angle_between_their_shortest_lattice_vectors_deg": 5.2, "wire_strain_percent": 0, "partner_principal_strains_percent": [2.0, 2.0], "wire_thickness_A": 15.3, "partner_thickness_A": 8.5, "wire_atoms_in_a_full_layer": 21, "wire_atoms_added_at_the_interface": 0, "wires_outer_layers": [{"atoms": 21, "spacing_from_the_partners_first_layer_A": 2.6}], "pairs_across_the_interface": {"Co-Ru": {"shortest_A": 2.7, "within_3.26_A": {"pairs_per_nm2": 17.5, "mean_A": 2.77}}, "Si-Ru": {"shortest_A": 2.28, "within_3.08_A": {"pairs_per_nm2": 29.2, "mean_A": 2.61}}}, "a_layer_of_the_wire": "It has 3 planes, over which its values are means. The outermost plane is 1.89 Å from the partner's first layer.", "work_of_separation_J_m2": 3.85, "work_of_parting_one_layer_within_the_wire_J_m2": 3.13, "found_by": "learned potentials' searches over translations and the number of the wire's formula units, with the lowest forms relaxed in r²SCAN. The orientation and termination were chosen, and the interface was kept sharp."}, "in_the_perfect_crystal": [{"form": "off its site, with one Co site left empty 2.6 Å away", "r²SCAN": {"site_without_the_guest": {"neighbours": "8 Si at a mean 2.30 Å", "Voronoi_volume_A3": 10.6}, "guest_off_that_site_A": 2.64, "guest_to_neighbours_A": {"Si": [2.48, 2.48, 2.48, 2.48, 2.48, 2.49, 2.49, 2.49], "Co": [2.59, 2.59, 2.59, 2.6, 2.63]}, "guest_Voronoi_volume_A3": 11.3, "largest_move_of_the_host_A": 0.2, "guest_Bader_charge_e": 1.63}}], "at_the_interface": [{"form": "in place of Co, 1.3 Å from the plane (the roomiest site)", "such_places_per_nm2": 1.17, "r²SCAN": {"site_without_the_guest": {"neighbours": "7 Si at a mean 2.44 Å and 3 Ru at a mean 2.82 Å", "Voronoi_volume_A3": 12.8}, "guest_to_neighbours_A": {"Ru": [2.7, 2.7, 2.7], "Si": [2.72, 2.73, 2.73, 2.77, 2.77, 2.77, 2.86]}, "guest_Voronoi_volume_A3": 16.5, "largest_move_of_the_host_A": 0.39, "guest_Bader_charge_e": 1.58, "segregation_energy_eV": -2.49}}, {"form": "in place of Co, 1.1 Å from the plane (the tightest site)", "such_places_per_nm2": 3.5, "r²SCAN": {"site_without_the_guest": {"neighbours": "7 Si at a mean 2.26 Å and 1 Ru at a mean 2.73 Å", "Voronoi_volume_A3": 10.6}, "guest_off_that_site_A": 1.23, "guest_to_neighbours_A": {"Si": [2.54, 2.58, 2.66, 2.7, 2.78, 2.98], "Ru": [2.59, 2.63, 3.09], "Co": [3.09, 3.12, 3.86]}, "guest_Voronoi_volume_A3": 16.1, "largest_move_of_the_host_A": 1.64, "guest_Bader_charge_e": 1.59, "segregation_energy_eV": -1.4}}], "lowest_form": {"segregation_energy_eV": {"r²SCAN": -2.49, "PBEsol": -2.46, "RPBE": -2.48}, "agreement": "The methods agree on the sign. In r²SCAN, PBEsol and RPBE the interface binds the guest. They span 0.03 eV, or 1% of the largest."}, "cohesion": {"method": "The cell is parted between its two materials by 13 Å of vacuum, with a dipole correction, and relaxed. The change in the work of separation is the guest's energy on the faces less that in its lowest form at the interface (Rice and Wang's measure), so a positive one strengthens it and a negative one embrittles it. This is ideal brittle parting, with no plasticity, and it matters only as far as the guest gathers there. r²SCAN relaxed 5 of the potential's forms on the faces. The two materials stay joined at the cell's second interface.", "lab_check": "This sort missed its lab check, of the sign of a guest's effect on adhesion. With the guest in the lowest form that counted on either face, r²SCAN (in some cases r²SCAN+rVV10) had the right sign in 12 of 13 cases where it lowers a measured adhesion, and in 6 of 11 where it raises one (3 of 11 before we found values on oxides' faces unsound, and stopped counting them). With the guest kept on the wire's face those were 9 of 13 and 9 of 11. Most of the measurements are loose, and a bare face can be far more reactive than a real one.", "with_the_guest_on_the_face_of_the_wire": {"form": "1.3 Å beyond the outermost plane of the face of CoSi2, with one Co site left empty 2.9 Å away", "r²SCAN": {"site_without_the_guest": {"neighbours": "7 Si at a mean 2.28 Å"}, "guest_off_that_site_A": 2.94, "guest_to_neighbours_A": {"Si": [2.61, 2.61, 2.63, 2.8], "Co": [2.8, 2.8]}, "largest_move_of_the_host_A": 0.16, "guest_Bader_charge_e": 1.5, "change_in_work_function_eV": -1.05, "segregation_energy_eV": -2.95}, "change_in_work_of_separation_eV_per_guest": {"r²SCAN": -0.46, "PBEsol": -0.34, "RPBE": -0.12}, "at_this_coverage": {"r²SCAN": {"J_m2": -0.09, "percent_of_the_clean_work": -2.2}}, "agreement": "The methods agree on the sign. In r²SCAN, PBEsol and RPBE it lowers the work of separation of the interface. They span 0.34 eV, or 74% of the largest."}, "with_the_guest_on_the_face_of_the_other_material": {"form": "2.1 Å beyond the outermost plane of the face of Ru, with one Co site left empty on the other face", "r²SCAN": {"site_without_the_guest": {"neighbours": "7 Si at a mean 2.29 Å"}, "guest_to_neighbours_A": {"Ru": [2.67, 2.68, 2.68]}, "largest_move_of_the_host_A": 0.13, "guest_Bader_charge_e": 1.17, "change_in_work_function_eV": -0.89, "segregation_energy_eV": -2.75}, "change_in_work_of_separation_eV_per_guest": {"r²SCAN": -0.26, "PBEsol": -0.32, "RPBE": -0.01}, "at_this_coverage": {"r²SCAN": {"J_m2": -0.05, "percent_of_the_clean_work": -1.3}}, "agreement": "In r²SCAN and PBEsol it lowers the work of this parting, which isn't the easiest. In RPBE the value is within 0.05 eV of zero. They span 0.31 eV, or 97% of the largest."}, "notes_on_the_results": {"doubts": ["The clean CoSi2 parts more easily within itself, so this isn't where the joint would break, and its own atoms may also gain by staying on the other face."]}}, "structure": {"about": "The lowest form at the interface, relaxed in r²SCAN, in Å, from the guest outwards. The interface is normal to z.", "cell": [[9.396, 3.255, 0.0], [-7.517, 6.51, 0.0], [5.638, -1.085, 23.791]], "atoms": "Mg 0.00 0.00 0.00; Ru -1.23 -0.91 2.23; Ru -0.17 1.53 2.23; Ru 1.41 -0.61 2.23; Si -0.10 2.71 0.29; Si 2.40 -1.26 0.29; Si -2.29 -1.45 0.30; Si -0.01 -2.31 -1.51; Si -2.00 1.17 -1.51; Si 2.02 1.15 -1.51; Si 0.00 0.00 -2.86; Co -3.74 0.11 -0.41; Co 1.78 -3.30 -0.41; Co 1.97 3.19 -0.41; Ru 0.37 -3.14 2.07; Ru -2.90 1.25 2.07; Ru 2.54 1.89 2.07; Co -1.93 -3.28 -0.83; Co -1.87 3.32 -0.83; Co 3.81 -0.03 -0.83; Co -1.87 1.05 -3.73; Co 0.04 -2.15 -3.73; Co 1.85 1.11 -3.73; Si -3.66 2.37 0.12; Si -0.22 -4.36 0.11; Si 3.89 1.99 0.12; Ru -1.51 0.67 4.20; Ru 0.18 -1.65 4.20; Ru 1.34 0.98 4.20; Ru 4.14 -0.38 1.90; Si -3.78 -2.13 -1.55; Si 3.74 -2.20 -1.55; Si 0.05 4.34 -1.55; Ru 2.99 -2.94 2.04; Ru -4.04 -1.11 2.04; Ru 1.06 4.06 2.04; Si -3.77 0.02 -2.89; Si 1.88 -3.27 -2.88; Si 1.90 3.26 -2.89; Si -1.88 -3.26 -3.07; Si -1.88 3.26 -3.07; Si 3.77 0.00 -3.07; Si -1.85 -1.08 -4.54; Si 1.87 -1.06 -4.54; Si -0.01 2.15 -4.54; Ru -2.64 -1.90 4.12; Ru -0.32 3.24 4.12; Ru 2.97 -1.34 4.12; Co -3.75 -2.12 -3.77; Co 3.72 -2.19 -3.77; Co 0.04 4.32 -3.77; Si 5.64 -1.08 0.09; Ru -3.04 2.92 4.09; Ru -1.01 -4.09 4.09; Ru 4.05 1.17 4.09; Si -5.63 1.09 -1.36; Ru -5.64 1.09 1.38; Ru -4.24 0.44 4.13; Ru 1.75 -3.90 4.13; Ru 2.50 3.46 4.13; Si -3.76 2.14 -4.49; Ru -1.33 -0.97 6.13; Ru 1.51 -0.67 6.13; Ru -0.17 1.65 6.13; Si -1.88 1.08 -6.03; Si 0.01 -2.17 -6.03; Si 1.88 1.09 -6.03; Ru 5.78 -2.73 1.91; Co -5.63 1.09 -3.64; Ru -2.95 1.33 6.22; Ru 2.63 1.90 6.22; Ru 0.33 -3.22 6.22; Ru 5.64 -1.08 4.04; Co -1.87 -1.08 -6.82; Co 1.88 -1.07 -6.82; Co 0.00 2.16 -6.82; Ru 7.00 -0.14 1.91; Si -5.65 -1.06 -4.49; Si 5.64 -1.08 -4.51; Si -3.75 -2.16 -6.05; Si 3.75 -2.17 -6.05; Si 0.01 4.33 -6.06; Ru -4.05 -1.17 6.24; Ru 3.04 -2.92 6.24; Ru 1.01 4.10 6.24; Ru 4.25 -0.42 6.21; Si 0.00 0.00 -7.59; Co -3.77 2.16 -6.77; Ru -1.37 0.60 8.13; Ru 0.17 -1.49 8.13; Ru 1.21 0.89 8.13; Si -5.64 1.09 -5.98; Si -1.87 -3.26 -7.51; Si -1.89 3.26 -7.51; Si 3.77 0.02 -7.51; Si -3.76 0.01 -7.57; Ru -5.64 1.09 6.29; Ru -2.53 -1.90 8.24; Ru -0.37 3.15 8.24; Ru 2.91 -1.25 8.24; Ru 5.76 -2.61 6.21; Co -5.64 -1.06 -6.77; Co 5.64 -1.08 -6.78; Si -7.48 2.18 -4.49; Ru 4.00 1.13 8.28; Ru 6.91 -0.22 6.21; Si -1.88 -1.04 -9.10; Si 1.85 -1.11 -9.10; Si 0.04 2.15 -9.10; Ru -4.12 0.39 8.39; Ru 1.73 -3.76 8.39; Ru 2.40 3.38 8.39; Co 0.00 0.00 -9.91; Si -5.64 3.26 -7.57; Si -3.79 2.17 -9.06; Ru 4.54 -3.61 8.28; Co -7.50 2.16 -6.77; Co -1.84 -3.23 -9.78; Co -1.88 3.21 -9.78; Co 3.72 0.03 -9.78; Si -2.09 1.16 10.21; Si 0.05 -2.39 10.21; Si 2.05 1.23 10.21; Co 0.00 0.00 10.51; Ru 5.64 -1.08 8.85; Co -3.77 0.05 -9.89; Si -7.51 0.00 -7.57; Si -5.62 -1.06 -9.06; Si 5.64 -1.08 -9.05; Si -1.88 1.06 -10.69; Si 0.02 -2.16 -10.69; Si 1.86 1.10 -10.69; Si 3.65 -2.35 10.18; Co 3.78 -0.10 10.67; Si -3.76 -2.17 -10.49; Si 5.54 1.28 10.18; Si -5.64 1.09 10.19; Co -3.79 0.06 11.08; Co 1.85 -3.31 11.08; Co 1.94 3.26 11.08; Ru 8.38 -0.77 8.28; Si -1.85 -1.07 11.63; Si 1.86 -1.07 11.63; Si 0.00 2.14 11.63; Co -5.67 3.22 -9.89; Si -7.50 2.14 -9.06; Si -3.75 4.34 -10.49; Si -5.64 1.09 -10.73; Co -7.47 -0.01 -9.89; Co 5.71 -3.18 10.67; Si 3.79 2.13 11.78; Si 7.74 -2.18 10.18; Si 5.64 -1.08 11.65; Co 7.42 0.03 10.67; Si 3.78 -4.29 11.78; Si -9.39 1.09 -10.49; Si 9.35 -1.09 11.78"}, "run_times": ["relaxations with the learned potential PET-MAD, which propose the guest's sites, 3 runs (96 to 157 atoms): 124 to 200 s each on 16 vCPUs (AMD EPYC).", "r²SCAN relaxation, 10 runs (96 to 157 atoms): 69 to 1,190 s each on 8 vCPUs (AMD EPYC, AMD EPYC 9755, Intel Xeon, Intel Xeon 6975P-C).", "r²SCAN single point, with a search for lower electronic states, in the DFT code, 2 runs (96 atoms): 477 to 518 s each on 8 vCPUs (AMD EPYC).", "PBEsol stresses of the perfect crystal, for its lattice, in the DFT code (3 atoms): 6 s on 16 vCPUs (AMD EPYC).", "PBEsol single point, with a search for lower electronic states, in the DFT code, 2 runs (96 atoms): 176 to 197 s each on 8 vCPUs (AMD EPYC, Intel Xeon).", "RPBE stresses of the perfect crystal, for its lattice, in the DFT code (3 atoms): 6 s on 16 vCPUs (AMD EPYC).", "RPBE single point, with a search for lower electronic states, in the DFT code, 2 runs (96 atoms): 163 to 333 s each on 8 vCPUs (AMD EPYC, AMD EPYC 9755).", "r²SCAN single point, with a search for lower electronic states, in the DFT code, 4 runs (157 atoms): 1,017 to 1,864 s each on 16 vCPUs (AMD EPYC, Intel Xeon).", "PBEsol single point, with a search for lower electronic states, in the DFT code, 4 runs (157 atoms): 27 to 29 s each on one H100.", "PBEsol single point, with a search for lower electronic states, in the DFT code (157 atoms): 26 s on one H200.", "RPBE single point, with a search for lower electronic states, in the DFT code, 4 runs (157 atoms): 28 to 31 s each on one H100.", "RPBE single point, with a search for lower electronic states, in the DFT code (157 atoms): 28 s on one H200.", "r²SCAN relaxation (157 atoms): 15 s on one H200.", "r²SCAN relaxation, 6 runs (157 atoms): 15 to 21 s each on one H100.", "r²SCAN single point, with a search for lower electronic states, in the DFT code, 3 runs (157 atoms): 74 to 113 s each on one H100.", "PBEsol single point, with a search for lower electronic states, in the DFT code (157 atoms): 888 s on 16 vCPUs (Intel Xeon).", "RPBE single point, with a search for lower electronic states, in the DFT code (157 atoms): 1,054 s on 16 vCPUs (Intel Xeon)."]}